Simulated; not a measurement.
{"material": "amorphous SiO₂/largely crystalline HfO₂ with an oxide layer of 50% Bi and 50% Ca", "family": "dipole layers between amorphous silica and largely crystalline hafnia", "design": {"dopant": "Ca", "codopant": "Bi", "share": 50}, "added_cations_1e14_per_cm2": {"Bi": 3.63, "Ca": 3.63}, "method": "Learned potentials made this structure. NEP89 quenched the two films, and PET-MAD relaxed them, and then, with every mass set to 25 u, melted the middle of the stack at 5000 K, held it at 3200 K for 4.5 ps, cooled it to 1400 K in 9 ps and then to 100 K, and relaxed it. r²SCAN at 500 eV (PAW, Γ point, dipole correction) then relaxed it for up to 12 steps, towards 0.12 eV/Å. Atoms tagged 0 stayed where the potentials put them, and those tagged 2 moved as one body. The undoped stacks' and crystalline oxides' values were calculated beforehand in the DFT code, with the same PAW files. A threshold shift is the vacuum step of a blank, which is the same stack with a layer of HfO₂, less this stack's.", "check_against_measurements": "This method missed its check: for six elements, differences between mean shifts were 0.32 V off, where 0.25 was allowed and predicting no change gives 0.44. That supports a large change's direction, and not its size. The other quantities are unchecked. No measured shift was compared for Bi. No measured shift was compared for Ca.", "limits": "There is no silicon channel, gate metal or fixed charge, and the layer was put at the interface by hand. The potentials have no explicit long-range electrostatics. PET-MAD's energies favour large dipoles more than r²SCAN's do, so it probably exaggerates differences between layers. The slab's free faces can set its gap. The melt's height is fixed by an assumed volume for each oxide, which the added thickness mostly repeats.", "note": "This is one small glass. Its step scatters from glass to glass by 0.6 to 1.2 V, depending on the layer, so only the mean of many is a prediction. A state's shares are as the DFT code divides it among the atoms, and another division would give other shares.", "zero_of_the_shifts": "The blank only adds HfO₂ to HfO₂, which should shift nothing, yet its vacuum step lies 0.26 ± 0.05 V from that of the stack with no layer, for an unknown cause. So the zero of these shifts is unsure by about that much, and those from the blank were mostly more negative than the measured ones.", "threshold_shift_of_all_cells_V": {"mean": -0.897, "standard_error": 0.081, "cells": 127, "mean_from_the_stack_with_no_layer": -0.626}, "r2SCAN": {"vacuum_step_hafnia_less_silica_eV": -0.529, "slab_gap_eV": 3.719, "highest_filled_state_shares": {"Si": 0.0, "O": 0.95, "Hf": 0.05, "Ca": 0.0, "Bi": 0.0}, "lowest_empty_state_shares": {"Si": 0.0, "O": 0.44, "Hf": 0.04, "Ca": 0.07, "Bi": 0.45}, "threshold_shift_V": -1.249, "largest_force_left_eV_per_angstrom": 0.073, "dopants": {"Bi": {"effective_coordination_number": 3.13, "oxygen_bond_angstrom": 2.115, "share_of_its_oxygens_on_Si": 0.38, "share_of_its_oxygens_on_Hf": 0.62}, "Ca": {"effective_coordination_number": 5.14, "oxygen_bond_angstrom": 2.35, "share_of_its_oxygens_on_Si": 0.59, "share_of_its_oxygens_on_Hf": 0.41}}, "Si_O_Si_bridges": 43, "oxygens_on_one_Si": 10, "O_O_bonds": 0}, "structure_from_the_learned_potentials": {"cell_angstrom": [10.5, 10.5, 29.0], "elements": "Si O O Si O O O O O O O O O O Si O O O O Si O Si O Si O O O Si O O Si O Si Si O O O O O Si O O Si Si Si Si Si O O O O O O Si Si O O O Si Si Si Si O O O O O O Si Si O O O O O Hf O O Hf Hf O O O Hf Hf O Hf O Hf O O Hf O O O O O O O O O O Hf Hf O Hf O Hf Hf Hf O O Hf O O O O O O O O Hf O O O O O O Hf O O Hf O Hf Hf O Hf O Hf Hf Hf O O O Ca O Ca Bi O O O Bi O Bi O O O Ca Bi Ca O O", "tags": "011000001100101101111111010100100110011011101011111001101100001100000110122221121212221222111222221221211121111121112211121121211222111122212122111111111111111111", "positions_angstrom": [[5.218, 5.362, 7.922], [1.755, 6.104, 11.353], [8.161, 3.9, 9.181], [4.324, 3.213, 6.033], [1.137, 1.319, 5.849], [6.629, 0.207, 6.051], [0.399, 10.289, 8.003], [4.559, 6.758, 7.363], [1.744, 3.659, 10.37], [1.67, 4.081, 13.115], [2.836, 3.386, 5.391], [2.194, 7.564, 6.579], [0.937, 8.057, 9.707], [7.838, 1.337, 8.168], [1.282, 2.5, 9.243], [10.124, 5.662, 9.912], [4.456, 1.588, 6.162], [9.241, 9.355, 9.885], [5.787, 6.579, 11.446], [0.094, 9.748, 13.763], [5.112, 5.215, 9.494], [4.716, 9.48, 9.27], [4.41, 10.125, 10.693], [6.952, 2.601, 12.022], [0.028, 6.51, 5.43], [9.498, 9.905, 12.551], [10.154, 7.907, 7.584], [0.491, 6.816, 10.659], [5.563, 3.87, 5.157], [4.366, 4.037, 7.456], [7.516, 3.859, 14.705], [4.326, 9.26, 6.21], [7.028, 4.199, 5.859], [8.837, 5.361, 8.96], [10.013, 7.52, 11.758], [3.38, 8.829, 8.575], [7.637, 2.713, 6.067], [5.884, 8.35, 9.418], [5.638, 1.819, 12.495], [1.472, 2.885, 6.127], [3.871, 4.572, 11.779], [7.732, 6.499, 9.471], [6.749, 7.43, 10.431], [0.607, 7.782, 6.261], [2.186, 4.567, 11.667], [0.201, 0.11, 6.382], [9.084, 8.819, 11.434], [6.437, 4.048, 11.451], [0.526, 0.902, 14.107], [7.594, 2.856, 15.979], [2.76, 1.517, 12.398], [1.792, 2.91, 7.719], [9.182, 0.542, 6.07], [5.28, 5.087, 11.091], [8.514, 2.316, 9.344], [9.522, 5.233, 7.48], [7.861, 1.928, 10.809], [1.896, 7.426, 18.141], [10.381, 8.952, 8.816], [7.81, 1.194, 6.567], [5.103, 0.162, 6.603], [3.623, 8.076, 7.149], [10.151, 2.275, 9.318], [5.973, 4.364, 14.493], [5.194, 0.178, 8.211], [0.514, 9.245, 5.546], [6.644, 5.122, 7.154], [0.252, 3.848, 5.654], [9.777, 5.136, 5.893], [2.175, 0.581, 13.555], [2.067, 2.176, 18.143], [8.309, 4.967, 5.171], [3.826, 1.884, 19.895], [5.486, 8.466, 22.018], [5.487, 5.747, 21.834], [1.99, 7.001, 23.416], [1.988, 5.748, 21.834], [3.607, 4.533, 20.2], [8.953, 5.954, 19.673], [5.484, 1.746, 23.407], [7.233, 9.94, 20.139], [3.734, 0.453, 23.772], [3.716, 9.864, 20.031], [7.235, 9.584, 22.304], [0.236, 4.339, 22.322], [1.984, 3.221, 22.025], [3.575, 8.567, 18.447], [7.233, 2.893, 23.842], [8.983, 1.746, 23.41], [8.986, 3.224, 22.029], [0.305, 1.868, 19.972], [3.742, 3.432, 18.479], [9.203, 2.1, 18.033], [7.235, 8.148, 23.838], [1.98, 0.497, 21.821], [8.99, 5.752, 21.84], [8.983, 0.499, 21.821], [1.988, 8.468, 22.018], [0.196, 7.122, 20.026], [0.234, 2.892, 23.843], [5.484, 0.495, 21.82], [7.379, 2.006, 19.743], [3.736, 4.336, 22.314], [2.067, 0.772, 19.734], [0.287, 4.57, 20.183], [5.52, 6.158, 19.74], [3.738, 8.149, 23.837], [1.968, 6.022, 19.761], [7.516, 3.398, 17.948], [0.268, 3.316, 18.507], [5.463, 7.747, 18.422], [9.1, 7.386, 18.005], [5.487, 7.0, 23.417], [9.226, 4.635, 18.166], [5.912, 10.341, 17.995], [9.095, 9.887, 18.243], [7.233, 0.451, 23.777], [3.739, 5.704, 23.789], [3.982, 8.904, 16.492], [7.923, 2.9, 13.327], [5.543, 2.61, 18.132], [3.737, 9.584, 22.3], [7.171, 4.698, 19.97], [3.652, 7.121, 20.012], [7.237, 5.705, 23.794], [3.05, 0.938, 14.853], [8.987, 8.47, 22.026], [0.276, 9.837, 20.216], [9.032, 0.801, 19.688], [5.486, 3.22, 22.023], [0.244, 5.705, 23.797], [1.983, 1.746, 23.409], [7.354, 7.218, 19.907], [5.666, 0.983, 19.661], [7.339, 8.66, 18.432], [1.879, 4.745, 18.115], [0.238, 9.586, 22.302], [0.231, 0.451, 23.777], [8.989, 7.003, 23.422], [0.209, 8.591, 18.631], [7.236, 4.338, 22.319], [1.789, 9.99, 18.129], [3.734, 2.894, 23.838], [0.241, 8.149, 23.836], [10.228, 3.193, 13.962], [3.609, 3.986, 16.062], [1.386, 0.953, 16.377], [3.954, 1.632, 10.622], [7.548, 8.356, 11.501], [8.734, 4.93, 14.654], [0.63, 3.296, 16.136], [5.611, 9.982, 15.918], [7.036, 8.47, 16.318], [5.277, 5.776, 16.131], [1.672, 9.55, 13.222], [10.13, 8.858, 14.978], [2.105, 1.197, 9.67], [4.148, 2.903, 13.937], [1.789, 4.996, 15.975], [8.71, 7.027, 15.714], [4.694, 5.237, 18.118], [7.06, 5.298, 17.0]]}, "structure_after_r2SCAN": {"cell_angstrom": [10.5, 10.5, 29.0], "elements": "Si O O Si O O O O O O O O O O Si O O O O Si O Si O Si O O O Si O O Si O Si Si O O O O O Si O O Si Si Si Si Si O O O O O O Si Si O O O Si Si Si Si O O O O O O Si Si O O O O O Hf O O Hf Hf O O O Hf Hf O Hf O Hf O O Hf O O O O O O O O O O Hf Hf O Hf O Hf Hf Hf O O Hf O O O O O O O O Hf O O O O O O Hf O O Hf O Hf Hf O Hf O Hf Hf Hf O O O Ca O Ca Bi O O O Bi O Bi O O O Ca Bi Ca O O", "tags": "011000001100101101111111010100100110011011101011111001101100001100000110122221121212221222111222221221211121111121112211121121211222111122212122111111111111111111", "positions_angstrom": [[5.218, 5.362, 7.922], [1.864, 6.143, 11.232], [8.24, 3.882, 9.18], [4.324, 3.213, 6.033], [1.137, 1.319, 5.849], [6.629, 0.207, 6.051], [0.399, 10.289, 8.003], [4.559, 6.758, 7.363], [1.788, 3.67, 10.324], [1.735, 4.205, 13.042], [2.836, 3.386, 5.391], [2.194, 7.564, 6.579], [0.969, 8.094, 9.686], [7.838, 1.337, 8.168], [1.328, 2.482, 9.238], [10.185, 5.67, 9.893], [4.456, 1.588, 6.162], [9.237, 9.336, 9.874], [5.888, 6.534, 11.475], [0.256, 9.865, 13.646], [5.085, 5.302, 9.484], [4.728, 9.462, 9.272], [4.434, 10.128, 10.686], [7.012, 2.576, 11.892], [0.028, 6.51, 5.43], [9.57, 9.907, 12.508], [10.154, 7.907, 7.584], [0.553, 6.836, 10.62], [5.563, 3.87, 5.157], [4.366, 4.037, 7.456], [7.625, 4.108, 14.363], [4.326, 9.26, 6.21], [7.028, 4.199, 5.859], [8.881, 5.356, 8.972], [10.072, 7.512, 11.735], [3.38, 8.829, 8.575], [7.637, 2.713, 6.067], [5.897, 8.33, 9.44], [5.722, 1.79, 12.406], [1.472, 2.885, 6.127], [3.932, 4.573, 11.728], [7.777, 6.493, 9.476], [6.796, 7.421, 10.438], [0.607, 7.782, 6.261], [2.261, 4.603, 11.58], [0.201, 0.11, 6.382], [9.126, 8.808, 11.426], [6.45, 3.964, 11.226], [0.612, 1.05, 13.872], [7.769, 3.137, 15.641], [2.876, 1.691, 12.253], [1.792, 2.91, 7.719], [9.182, 0.542, 6.07], [5.337, 5.078, 11.052], [8.572, 2.291, 9.314], [9.522, 5.233, 7.48], [7.912, 1.84, 10.733], [2.123, 7.785, 17.644], [10.381, 8.952, 8.816], [7.81, 1.194, 6.567], [5.103, 0.162, 6.603], [3.623, 8.076, 7.149], [10.205, 2.231, 9.314], [6.083, 4.571, 14.112], [5.194, 0.178, 8.211], [0.514, 9.245, 5.546], [6.644, 5.122, 7.154], [0.252, 3.848, 5.654], [9.777, 5.136, 5.893], [2.278, 0.74, 13.39], [2.269, 2.546, 17.695], [8.309, 4.967, 5.171], [4.036, 2.272, 19.434], [5.714, 8.844, 21.525], [5.715, 6.125, 21.341], [2.217, 7.38, 22.922], [2.216, 6.126, 21.341], [3.844, 4.929, 19.702], [9.179, 6.341, 19.209], [5.712, 2.124, 22.914], [7.46, 10.304, 19.636], [3.962, 0.831, 23.279], [3.982, 10.255, 19.532], [7.463, 9.962, 21.811], [0.464, 4.717, 21.828], [2.211, 3.599, 21.532], [3.805, 8.928, 17.951], [7.46, 3.271, 23.348], [9.211, 2.124, 22.916], [9.214, 3.602, 21.535], [0.53, 2.231, 19.52], [3.943, 3.798, 17.99], [9.434, 2.468, 17.594], [7.463, 8.526, 23.344], [2.207, 0.876, 21.327], [9.218, 6.13, 21.347], [9.21, 0.877, 21.328], [2.216, 8.846, 21.524], [0.428, 7.504, 19.53], [0.461, 3.271, 23.35], [5.712, 0.873, 21.326], [7.586, 2.349, 19.266], [3.964, 4.714, 21.821], [2.303, 1.146, 19.266], [0.5, 4.965, 19.715], [5.728, 6.522, 19.26], [3.965, 8.528, 23.343], [2.192, 6.405, 19.266], [7.728, 3.747, 17.58], [0.482, 3.702, 18.08], [5.696, 8.091, 17.951], [9.288, 7.742, 17.589], [5.714, 7.378, 22.923], [9.434, 5.019, 17.695], [6.066, 10.665, 17.485], [9.326, 10.265, 17.727], [7.46, 0.83, 23.283], [3.967, 6.083, 23.296], [4.215, 9.08, 15.97], [8.019, 3.009, 13.092], [5.74, 2.963, 17.669], [3.965, 9.962, 21.807], [7.382, 5.052, 19.461], [3.869, 7.514, 19.515], [7.465, 6.083, 23.301], [3.104, 1.12, 14.708], [9.215, 8.849, 21.533], [0.489, 10.196, 19.71], [9.257, 1.146, 19.206], [5.714, 3.598, 21.529], [0.472, 6.084, 23.304], [2.21, 2.124, 22.915], [7.56, 7.577, 19.456], [5.848, 1.33, 19.159], [7.555, 9.012, 17.967], [2.071, 5.114, 17.64], [0.466, 9.964, 21.809], [0.459, 0.829, 23.284], [9.217, 7.381, 22.929], [0.433, 8.948, 18.117], [7.463, 4.716, 21.826], [2.043, 10.344, 17.671], [3.962, 3.272, 23.344], [0.469, 8.527, 23.343], [10.258, 3.331, 13.737], [3.748, 4.292, 15.658], [1.312, 1.292, 16.104], [4.07, 1.648, 10.51], [7.588, 8.355, 11.511], [8.847, 5.154, 14.182], [0.747, 3.618, 15.773], [5.814, 10.208, 15.406], [7.266, 8.752, 15.855], [5.466, 6.147, 15.654], [1.805, 9.706, 13.026], [10.424, 9.012, 14.925], [2.183, 1.195, 9.632], [4.293, 2.995, 13.823], [1.934, 5.285, 15.468], [8.881, 7.136, 15.425], [4.9, 5.608, 17.612], [7.268, 5.662, 16.485]]}, "run_times": ["melt and quench of 2 cells with the learned potential PET-MAD, 64 runs (162 atoms): 3,067 to 6,773 s each on 4 vCPUs (AMD EPYC, Intel Xeon).", "r²SCAN relaxation, 128 runs (162 atoms): 112 to 903 s each on 16 vCPUs (AMD EPYC, Intel Xeon).", "HSE06 single point, 4 runs (162 atoms): 463 to 796 s each on 16 vCPUs (AMD EPYC)."]}